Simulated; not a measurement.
{"formula": "Ag2CdGeS4", "space_group": "Pna2_1", "property": "lattice thermal conductivity", "of": {"temperature_K": 300}, "method": {"name": "the phonons' Boltzmann equation with three-phonon, four-phonon and isotope scattering, and wave-like tunnelling between branches, on forces from r²SCAN", "program": "The DFT code, phono3py 4.13 and FourPhonon 1.3, with our own scripts for the force constants", "known_error": "In our test of r²SCAN near 300 K on 7 crystals with such strongly damped phonons, it was typically a factor of 1.4 from the measured value, and mostly too low."}, "notes": ["The crystal is taken as perfectly ordered, and any mixing of its elements on one kind of site, as in a solid solution, would usually lower the conductivity, and greatly if their masses differ widely.", "The conductivity is a mean over directions, for the perfect lattice as it is at 0 K, whether or not that survives to this temperature.", "The force constants were fitted to the forces in 70 randomly displaced supercells, with Born charges found by perturbation theory with r²SCAN.", "The strongest bonds set the cubic forces' share, which says little of a loosely held atom.", "The carriers' medians are weighted by the heat that each mode carries, and that of the free path needn't be the product of the other two. These medians follow whichever modes still carry the heat, so more scattering can raise them.", "Branches are counted from the lowest at each wavevector.", "The phonons' mesh has 147 wavevectors, and a listed mode's share of the heat is that of all its equivalent wavevectors together. The modes nearest Γ also stand for the longer waves that the mesh misses, so their shares, and those of the lowest frequencies, depend on the mesh. The four-phonon rates are sampled at random, so the lifetime and share of a mode that is scattered mostly that way can be far off.", "Tunnelling between branches is in the conductivity, and is left out of the shares of the heat and of the medians.", "An element's sites are numbered in the order in which the structure lists them.", "Wavevectors q are in the reciprocal axes of the conventional cell.", "The remaining notes are on the crystal's structure and ground state.", "r²SCAN puts Cu's and Ag's filled d levels too high, so such a compound's gap is typically 0.6 to 1.1 eV too narrow, and can close."], "caution": "Some of these results are doubtful; see the notes after them.", "values": {"conductivity_W_per_m_K": 0.47, "conductivity_by_axis_W_per_m_K": {"a": 0.44, "b": 0.5, "c": 0.48}, "isotopically_pure_conductivity_W_per_m_K": 0.48, "conductivity_in_100_nm_grains_W_per_m_K": 0.39, "conductivity_by_axis_within_one_100_nm_grain_W_per_m_K": {"a": 0.36, "b": 0.4, "c": 0.41}, "frequency_below_which_heat_is_carried_in_100_nm_grains_cm-1": {"50%": 22, "90%": 89}, "percent_of_heat_by_the_lowest_three_branches_in_100_nm_grains": 61, "lattice_thermal_diffusivity_mm2_per_s": 0.29, "isochoric_heat_capacity_MJ_per_m3_K": 1.65, "heat_carriers": {"median_free_path_nm": 30, "median_speed_km_per_s": 1.5, "median_lifetime_ps": 15, "percent_of_heat_capacity_that_carries_half_the_heat": 0.25}, "frequency_below_which_heat_is_carried_cm-1": {"50%": 19, "90%": 82}, "percent_of_heat_by_frequency_cm-1": {"0 to 20": 55, "20 to 30": 16, "30 to 40": 8, "40 to 50": 5, "50 to 60": 3, "60 to 70": 1, "70 to 80": 1, "80 to 90": 4, "90 to 100": 2, "over 100": 5}, "percent_of_heat_by_branch": {"1": 33, "2": 32, "3": 6, "4": 1, "5": 1, "6": 0, "7 to 96": 27}, "modes_that_carry_the_most_heat": [{"branch": 1, "at": "q = (0, 1/7, 0)", "equivalent_wavevectors": 2, "frequency_cm-1": 10, "speed_km_per_s": 1.7, "lifetime_ps": 76, "percent_of_heat": 7.5}, {"branch": 2, "at": "q = (1/3, 0, 0)", "equivalent_wavevectors": 2, "frequency_cm-1": 14, "speed_km_per_s": 1.6, "lifetime_ps": 46, "percent_of_heat": 6.5}, {"branch": 2, "at": "q = (0, 1/7, 1/7)", "equivalent_wavevectors": 4, "frequency_cm-1": 19, "speed_km_per_s": 1.8, "lifetime_ps": 24, "percent_of_heat": 6.0}, {"branch": 2, "at": "q = (1/3, 1/7, 0)", "equivalent_wavevectors": 4, "frequency_cm-1": 17, "speed_km_per_s": 1.5, "lifetime_ps": 28, "percent_of_heat": 5.4}, {"branch": 1, "at": "q = (0, 0, 1/7)", "equivalent_wavevectors": 2, "frequency_cm-1": 11, "speed_km_per_s": 1.4, "lifetime_ps": 47, "percent_of_heat": 4.5}, {"branch": 3, "at": "q = (0, 1/7, 0)", "equivalent_wavevectors": 2, "frequency_cm-1": 23, "speed_km_per_s": 3.5, "lifetime_ps": 10, "percent_of_heat": 4.3}, {"branch": 2, "at": "q = (0, 0, 1/7)", "equivalent_wavevectors": 2, "frequency_cm-1": 11, "speed_km_per_s": 1.5, "lifetime_ps": 40, "percent_of_heat": 4.1}, {"branch": 2, "at": "q = (0, 1/7, 0)", "equivalent_wavevectors": 2, "frequency_cm-1": 10, "speed_km_per_s": 1.7, "lifetime_ps": 40, "percent_of_heat": 3.9}], "heat_capacity_weighted_anharmonic_linewidth_percent_of_frequency": 5.5, "cubic_forces_at_classical_thermal_displacements_percent_of_harmonic": 23, "four_phonon_percent_of_heat_carrying_phonons_scattering": 26, "tunnelling_percent_of_conductivity": 33}, "structure": {"cell": {"a": 13.821, "b": 8.041, "c": 6.639}, "sites": [["Ag", "4a", 0.0758, 0.2413, 0], ["Ag", "4a", 0.1604, 0.9995, 0.482], ["Cd", "4a", 0.1583, 0.4877, 0.4908], ["Ge", "4a", 0.0902, 0.7424, 0.9971], ["S", "4a", 0.0606, 0.2417, 0.615], ["S", "4a", 0.092, 0.7455, 0.6621], ["S", "4a", 0.164, 0.5132, 0.1074], ["S", "4a", 0.1648, 0.973, 0.1041]], "relaxed_in": "r²SCAN", "starting_structure": "a calculated one from the Materials Project"}, "ground_state": {"method": "r²SCAN", "program": "dft", "energy_above_hull_meV_per_atom": 0, "magnetic_order": "none"}, "notes_on_the_results": {"notes": ["The conductivity would be 34% higher without four-phonon scattering, and unchanged in the relaxation-time approximation.", "Our own correction for the longest sound waves, which phono3py's mesh samples poorly, gives 15% of the conductivity.", "The grains' walls are taken to scatter every phonon. The conductivity in grains includes 0.16 W/(m K) of tunnelling, which was calculated again with the walls' scattering added to the modes' widths. The values by axis within one grain include tunnelling.", "Tunnelling isn't calculated again for the mean values without four-phonon scattering and with one isotope of each element, but is held at 0.16 W/(m K).", "By the fitted force constants, the lowest optical mode at Γ is 27 cm⁻¹, moving the atoms mostly along b, with 62% of its kinetic energy on Ag (33% on Ag1 and 29% on Ag2), 18% on S, 10% on Ge and 10% on Cd; and the lowest mode of the waves that double the cell, at q = (1/2, 0, 0), is 19 cm⁻¹, moving the atoms mostly along b, with 49% of its kinetic energy on Ag (25% on Ag2 and 25% on Ag1), 21% on S, 17% on Cd and 12% on Ge. Under 40 cm⁻¹ the fit can be off by tens of cm⁻¹, and can hide a weak instability. A mode can be low because its atoms are heavy, so these shares needn't show which atom is held most loosely.", "At 300 K its phonons are strongly damped. Heat then also shifts their frequencies, which is left out, and can change the value by a third or more.", "A separate calculation of its harmonic spectrum, by frozen waves, found no imaginary mode at its own wavevectors."]}, "run_times": {"this_property": ["Drawing of randomly displaced supercells: 3 s on 4 vCPUs (AMD EPYC).", "r²SCAN single point, 74 runs: from 16 s (96 atoms, 3 k-points) to 1.8 min (160 atoms, 2×2×2 k-mesh) on 16 vCPUs, summing to 53 min.", "r²SCAN DFPT permittivity and Born charges with their ground state (32 atoms, 36 k-points, further k-points of its own for the field's response): 3.4 min on 16 vCPUs (AMD EPYC).", "phono3py and FourPhonon, phonon Boltzmann transport with three-phonon scattering and randomly sampled four-phonon processes, after a fit of force constants to given forces (32 atoms, 147 three-phonon q-points): 10 min on 16 vCPUs (AMD EPYC).", "Together these used 18 vCPU-hours."]}}